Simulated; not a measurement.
{"material": "VSn₂ on ZnO(000-1)", "family": "contacts to zinc oxide and gallium oxide", "design": {"semiconductor": "ZnO", "face": "(000-1)", "contact": "VSn2"}, "name": "VSn₂ on ZnO(000-1)", "semiconductor": "ZnO", "semiconductor_face": "(000-1)", "contact": "VSn2", "contact_structure": "relaxed from COD 1528218", "contact_space_group": "Fddd", "spin": "none, so any magnetic order is left out", "terminating_element": null, "segregated_element": null, "method": "Periodic cells of alternating semiconductor and contact, each with two interfaces and its own orientation of the contact, which takes the strain. The learned potential PET-MAD chose each cell's endings and arrangement. Our DFT code then relaxed all but the semiconductor's middle in r²SCAN (PAW, 480 eV). The potential searched the cell twice, on slabs with 6 and with 12 Å of the contact, and the first structure was kept unless the second was over 0.02 J/m² lower by that potential. A barrier joins r²SCAN's Fermi level to the bulk's HSE06 band edges through the electrostatic potential in that middle, with spin–orbit coupling in the valence edge. It is the named face's, and the interface energy is the mean of that face's and the opposite one's. The interface energy is against the bulk semiconductor and the strained contact, whose strain energy is the learned potential's, at the chemical potentials given, which are in the middle of any range that is left free, and against the pure element for any added atoms. That with no reservoir has each cell at the potentials that favour it least, of those that the two crystals allow. A relaxation has settled once its forces are under 0.12 eV/Å and the next step promises under 0.03 eV, or once they are under 0.35 eV/Å and two steps have gained under 0.03 eV.", "check_against_measurements": {"summary": "This method failed its comparison with measurements on such contacts. Against published electron barriers of 28 contacts on ZnO and β-Ga₂O₃, it was 0.57 eV off (root mean square), and 0.28 eV too low on average. The difference between two contacts was 0.75 eV off, which is worse than the 0.25 eV of predicting none, as it makes barriers vary with the metal far more than measured ones do. Compounds and interface energies are unchecked. That comparison came before the search was made to favour stoichiometric faces, and a rerun of most of its cases was still worse than predicting none. The calculated gaps of ZnO and β-Ga₂O₃ are only 2.50 and 4.19 eV, against a measured 3.35 (as quoted in Allen's thesis, University of Canterbury, 2008) and 4.88 (as quoted by Mock et al., Physical Review B 96, 245205, 2017), so hole barriers are probably too low. So these values are this method's, and aren't known to be a real contact's.", "properties": {}}, "notes": ["on this polar face the barrier is rough, as the potential's slope in the semiconductor's middle is followed in a straight line to the face", "every interface is clean and at 0 K; the search lets the outer 3 to 4 Å of each crystal mix, which for a reactive metal can take up most or all of the contact, as that may be only 11 Å thick", "the search is short and can miss the lowest arrangement, and the barriers have no image lowering or band bending", "the k-mesh is shifted to leave out the zone's centre, so states at a band's very edge aren't sampled; a negative barrier means that the Fermi level lies in the band, and its size is rough", "VASP supplied the band edges' small steps from the k-mesh to the true extrema, and the spin–orbit shift", "in choosing the cells, any more or less O than a stoichiometric face has was priced at whichever end of the semiconductor's range of chemical potentials favours it least", "the search could add or remove outer atoms, so the element that meets the contact needn't be the one that usually ends this face"], "caution": "Some of these results are doubtful; see the notes after them.", "electron_barrier_eV": 0.15, "hole_barrier_eV": 2.35, "hse06_band_gap_eV": 2.5, "interface_energy_J_per_m2": -0.94, "interface_energy_with_no_reservoir_J_per_m2": 0.57, "values_are": "means over the cells", "cells_without_a_result": 0, "barrier_standard_error_eV": 0.27, "barrier_standard_error_is": "from the 0.27 eV by which such a contact's cells usually scatter", "chemical_potentials_against_the_elements_eV": {"Zn": -1.64, "O": -1.64, "V": -0.15, "Sn": -0.08}, "cells": [{"contact_face": "(001)", "contact_strains_percent": [3.2, 1.9], "area_angstrom2": 27.3, "formula": "O27Sn11V7Zn24", "electron_barrier_eV": 0.15, "hole_barrier_eV": 2.35, "interface_energy_J_per_m2": -0.94, "rough_electron_barrier_at_the_opposite_face_eV": 0.06, "k_mesh": [6, 6, 1], "largest_force_eV_per_angstrom": 0.152, "relaxation_settled": true, "thickest_mixed_layer_angstrom": 0.0, "contact_atoms": 18, "contact_atoms_over_3.6_angstrom_from_the_semiconductors": 11, "structure_from_the_learned_potential": {"lattice_angstrom": [[4.858, 2.805, 0.0], [-4.858, 2.805, 0.0], [-1.325, 0.805, 35.495]], "species": ["Sn", "Sn", "Sn", "V", "V", "V", "O", "O", "O", "Zn", "Zn", "Zn", "O", "O", "O", "Zn", "Zn", "Zn", "O", "O", "O", "Zn", "Zn", "Zn", "O", "O", "O", "Zn", "Zn", "Zn", "O", "O", "O", "Zn", "Zn", "Zn", "O", "O", "O", "Zn", "Zn", "Zn", "O", "O", "O", "Zn", "Zn", "Zn", "O", "O", "O", "Zn", "Zn", "Zn", "O", "O", "O", "Sn", "Sn", "Sn", "V", "V", "Sn", "Sn", "Sn", "Sn", "V", "V", "Sn"], "cartesian_positions_angstrom": [[2.18, 1.456, -13.539], [-1.083, 1.552, -13.458], [0.441, 4.493, -12.046], [2.805, 2.871, -11.23], [0.655, 1.664, -11.156], [-1.799, 2.765, -11.048], [2.219, 1.393, -10.01], [2.467, 4.131, -9.934], [-0.218, 2.656, -9.9], [0.015, 3.685, -8.169], [-1.637, 0.98, -8.104], [1.657, 0.976, -8.083], [0.006, 5.596, -7.656], [1.624, 2.824, -7.457], [-1.62, 2.83, -7.451], [-1.619, 2.812, -5.483], [-0.0, -0.004, -5.588], [1.618, 2.812, -5.487], [1.597, 0.93, -4.92], [-1.598, 0.928, -4.921], [0.001, 3.764, -4.914], [1.619, 0.935, -2.929], [-1.619, 0.935, -2.929], [0.0, 3.74, -2.929], [-1.619, 2.805, -2.296], [0.0, 0.0, -2.296], [1.619, 2.805, -2.296], [-1.619, 2.805, -0.316], [0.0, 0.0, -0.316], [1.619, 2.805, -0.316], [1.619, 0.935, 0.316], [-1.619, 0.935, 0.316], [0.0, 3.74, 0.316], [1.619, 0.935, 2.296], [-1.619, 0.935, 2.296], [0.0, 3.74, 2.296], [-1.619, 2.805, 2.929], [0.0, 0.0, 2.929], [1.619, 2.805, 2.929], [-1.621, 2.8, 4.9], [-0.001, -0.004, 4.9], [1.618, 2.8, 4.9], [1.618, 0.932, 5.542], [-1.62, 0.931, 5.541], [-0.001, 3.736, 5.539], [-0.003, 3.731, 7.505], [3.239, 3.73, 7.508], [-3.241, 3.732, 7.507], [-1.618, 2.794, 8.15], [-0.004, 5.597, 8.153], [1.617, 2.804, 8.155], [-1.691, 2.83, 10.114], [1.614, 2.723, 10.114], [-4.788, 2.825, 10.119], [-3.24, 3.733, 10.775], [-1.595, 0.921, 10.754], [-0.03, 3.726, 10.767], [3.03, 3.733, 12.861], [0.175, 3.732, 12.884], [-3.194, 3.726, 14.524], [-0.789, 2.255, 15.011], [4.072, 2.409, 15.063], [1.621, 3.726, 15.945], [-1.555, 3.736, 17.354], [0.017, 0.946, 17.412], [1.626, 3.713, 18.922], [-3.14, 3.687, 19.657], [-0.874, 2.387, 19.701], [-0.791, 5.172, 20.433]]}, "structure_relaxed_in_r2scan": {"lattice_angstrom": [[4.858, 2.805, 0.0], [-4.858, 2.805, 0.0], [-1.343, 0.861, 35.458]], "species": ["Sn", "Sn", "Sn", "V", "V", "V", "O", "O", "O", "Zn", "Zn", "Zn", "O", "O", "O", "Zn", "Zn", "Zn", "O", "O", "O", "Zn", "Zn", "Zn", "O", "O", "O", "Zn", "Zn", "Zn", "O", "O", "O", "Zn", "Zn", "Zn", "O", "O", "O", "Zn", "Zn", "Zn", "O", "O", "O", "Zn", "Zn", "Zn", "O", "O", "O", "Zn", "Zn", "Zn", "O", "O", "O", "Sn", "Sn", "Sn", "V", "V", "Sn", "Sn", "Sn", "Sn", "V", "V", "Sn"], "cartesian_positions_angstrom": [[2.178, 1.448, -13.513], [-1.088, 1.514, -13.452], [0.427, 4.469, -12.049], [2.834, 2.884, -11.221], [0.587, 1.629, -11.173], [-1.807, 2.747, -11.078], [2.176, 1.409, -10.057], [2.488, 4.108, -9.929], [-0.239, 2.655, -9.912], [0.017, 3.672, -8.183], [-1.643, 0.976, -8.098], [1.665, 0.978, -8.118], [0.011, 5.59, -7.66], [1.621, 2.815, -7.441], [-1.625, 2.83, -7.444], [-1.619, 2.81, -5.487], [0.003, -0.008, -5.613], [1.617, 2.807, -5.485], [1.594, 0.923, -4.908], [-1.594, 0.923, -4.912], [-0.0, 3.765, -4.903], [1.619, 0.935, -2.929], [-1.619, 0.935, -2.929], [0.0, 3.74, -2.929], [-1.619, 2.805, -2.296], [0.0, 0.0, -2.296], [1.619, 2.805, -2.296], [-1.619, 2.805, -0.316], [0.0, 0.0, -0.316], [1.619, 2.805, -0.316], [1.619, 0.935, 0.316], [-1.619, 0.935, 0.316], [0.0, 3.74, 0.316], [1.619, 0.935, 2.296], [-1.619, 0.935, 2.296], [0.0, 3.74, 2.296], [-1.619, 2.805, 2.929], [0.0, 0.0, 2.929], [1.619, 2.805, 2.929], [-1.62, 2.805, 4.906], [0.002, -0.0, 4.906], [1.62, 2.803, 4.905], [1.62, 0.935, 5.538], [-1.619, 0.934, 5.53], [0.001, 3.739, 5.53], [-0.001, 3.737, 7.506], [3.241, 3.737, 7.505], [-3.238, 3.74, 7.516], [-1.614, 2.798, 8.134], [-0.003, 5.603, 8.135], [1.62, 2.813, 8.142], [-1.683, 2.83, 10.11], [1.623, 2.748, 10.114], [-4.794, 2.832, 10.112], [-3.238, 3.744, 10.736], [-1.587, 0.932, 10.751], [-0.03, 3.734, 10.748], [3.038, 3.736, 12.865], [0.205, 3.728, 12.858], [-3.24, 3.737, 14.407], [-0.808, 2.349, 14.954], [4.051, 2.32, 14.996], [1.618, 3.735, 15.926], [-1.599, 3.718, 17.353], [-0.011, 0.953, 17.346], [1.619, 3.734, 18.868], [-3.243, 3.735, 19.618], [-0.812, 2.333, 19.668], [-0.814, 5.141, 20.418]]}}], "notes_on_the_results": {"notes": ["in cell 1 the two interfaces together hold much more O than the semiconductor's formula gives, as the search could add and remove atoms; a real contact with less O to draw on could have another barrier", "at electron barriers under 0.37 eV the Fermi level is inside r²SCAN's own conduction band, whose electrons may hold the barrier up", "a negative interface energy may mean that the two crystals gain by reacting, or may come from where a free chemical potential was put in its range. The barrier is that of the arrangements found, and another search could give a different one", "the search could add or remove atoms at the chemical potentials given, as if from a reservoir, and the interface energy includes what that gained; had the two crystals been their only source, with pure elements left over, the same cells would give 0.57 J/m², or less if those elements reacted in turn"]}, "run_times": ["structure search with the learned potential PET-MAD, 2 runs (69 to 79 atoms): 353 to 397 s each on 16 vCPUs (AMD EPYC).", "r²SCAN relaxation in our DFT code (69 atoms): 301 s on 16 vCPUs (Intel Xeon).", "r²SCAN single point in our DFT code (69 atoms): 275 s on 16 vCPUs (Intel Xeon).", "structure search with the learned potential PET-MAD (70 atoms): 605 s on 16 vCPUs (AMD EPYC)."]}